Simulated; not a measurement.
{"material": "amorphous Al₂SiO₅", "defect": "interstitial Na", "method": "These results are calculated by density functional theory, in the hybrid HSE06 unless a key names another functional. The film is modelled by 6 periodic cells, with no surface, which were chosen from 8 for a low energy, a wide gap and few dangling bonds. First the learned potential PET-MAD-S 1.6 quenched them from the melt at about 70 K/ps, with springs to keep hot anions from pairing. r²SCAN then aged each by keeping whichever of over 100 local disturbances lowered it, and r²SCAN+rVV10 relaxed it to zero stress. Plain r²SCAN then relaxed its atoms once more. Each site is a random hollow of a cell. The film only relaxes about the defect, and isn't melted or annealed with it, so an impurity that was there during growth may be bonded otherwise. The search can move the defect by a bond or more, and to another place at each charge. Our plane-wave PAW DFT code relaxed each charge at fixed volume and spin, first in r²SCAN (500 eV) from distorted starts and from the neighbouring charges' structures, and then in HSE06 (450 eV) from the best of those, at the k-point (¼, ¼, ¼), with Γ too for the band edges. Spin–orbit coupling and zero-point motion are left out. Charged cells have Kumagai and Oba's correction, and vertical levels that of Gake et al., both in our own code, with the film's dielectric constants from perturbation theory in r²SCAN, at Γ in one to three of its cells.", "known_error": "In our tests, mostly on vacancies, H and main-group guests in oxides and nitrides, a site's thermodynamic level in HSE06 moved by 0.05 eV in VASP at the same structures (root mean square), by 0.2 in a cell four times as large, and by 0.2 with 60% more starts, which moved a mean of six sites by 0.1. Most hardly moved, and a few by 1 eV or more. Those starts moved HSE06's vertical levels by 0.4 eV, and formation energies in both HSE06 and r²SCAN by 0.2, apart from two sites in Si₃N₄. Where we compared them, HSE06's gaps of such cells lay from about 1.5 eV under measured ones (SiO₂ and AlN) to about 1 over (Nb₂O₅), so whether a level near an edge is in a real film's gap isn't settled.", "check_against_measurements": "In HSE06, eleven vertical levels in amorphous oxides were 0.9 eV from measured absorption, photoemission and detrapping energies (root mean square), which misses our bar of 0.6, though an absorption also has the attraction that these leave out. The error in a change was 1.2 eV, against 2.1 for predicting none. HSE06's thermodynamic levels in two silicate glasses failed against redox potentials in melts: under 80% of pairs were in order, and changes were worse than predicting none. A melt compensates each charge and these cells don't, and the errors follow the defect's charge, by about 1 eV for each unit.", "warnings": ["Some of these results are doubtful; see the notes after them."], "definitions": "A level is the Fermi level at which two relaxed charges are equal in energy, whatever barrier lies between them. A vertical level keeps the atoms of its first charge, and has no attraction between electron and hole. Each method's edges are its own highest filled and lowest empty levels of the same cell with nothing added. They can be tail states, and they and the film's own traps can lie on the miscoordinated atoms that a fast quench leaves. U is the level at which a charge gains an electron less that at which it loses one. It is given only at sites where every carrier is on or beside the defect, and the spin on the Na changes in both steps with no bond between anions made or broken, so its mean needn't be the difference of the mean levels. A carrier counts as spread if under about half of it lies in a sphere of 15 atoms' volume. So small a cell can't hold a shallow, hydrogen-like state. A state with no unpaired electron is spin-restricted. Each method has its own state of each charge, which is the lowest that it found, except that one with a spread carrier has to be 0.7 eV lower to count, and one with a carrier trapped elsewhere 0.5 eV. Charges that weren't tried can be lower, as the film itself can trap further carriers. A bond is any contact within 0.45 Å of the covalent radii's sum that no third atom bridges at over 80°. Formation energies have the Fermi level at the method's own valence edge, and exchange atoms with bcc Na. They leave out what the glass itself gained, where undoing the defect shows a gain. If the Na held all the change, its formal valence would be the charge. An atom's spin or share is that in its Voronoi cell.", "charges_tried": ["+1", "0"], "site": "4 of 6", "place_angstrom": [2.83, 7.78, 9.94], "the_host_cells_atoms_by_number_of_bonds_in_r2scan": {"Al": {"4": 18, "5": 10}, "O": {"2": 32, "3": 38}, "Si": {"4": 14}}, "structure_before_relaxing_made_from_the_r2scan_host": {"lattice_angstrom": [[10.926, -0.213, -0.21], [-0.213, 11.129, -0.059], [-0.21, -0.06, 11.373]], "positions_angstrom": {"Al1": [10.0, 1.47, 10.23], "Al2": [3.69, 10.87, 7.32], "Al3": [9.95, 1.62, 2.02], "Al4": [9.82, 5.96, 1.42], "Al5": [5.88, 5.99, 9.34], "Al6": [1.77, 3.12, 2.97], "Al7": [2.98, 7.51, 5.76], "Al8": [1.18, 3.18, 8.48], "Al9": [6.6, 6.09, 1.2], "Al10": [0.77, 9.32, 4.86], "Al11": [3.62, 2.87, 5.67], "Al12": [2.98, 0.71, 4.6], "Al13": [1.22, 1.07, 0.78], "Al14": [10.4, 7.32, 9.22], "Al15": [5.35, 3.77, 0.96], "Al16": [4.93, 5.33, 3.99], "Al17": [-0.33, 4.64, 10.4], "Al18": [6.81, 1.08, 1.18], "Al19": [8.68, 5.69, 7.91], "Al20": [7.74, 8.17, 2.34], "Al21": [1.74, 6.27, 3.67], "Al22": [2.37, 0.58, 9.77], "Al23": [8.44, 3.48, 0.31], "Al24": [7.26, 8.4, 8.08], "Al25": [7.61, 3.24, 8.7], "Al26": [5.52, 8.25, 11.41], "Al27": [3.51, 3.66, 9.93], "Al28": [5.66, 2.2, 3.63], "O29": [5.34, 9.38, 4.23], "O30": [8.39, 2.62, 10.13], "O31": [2.82, 9.08, 6.75], "O32": [9.15, 1.38, 6.06], "O33": [2.52, 2.31, 9.28], "O34": [1.54, 7.72, 4.74], "O35": [0.38, 2.98, 6.96], "O36": [2.25, 2.08, 1.72], "O37": [2.45, 2.41, 4.42], "O38": [8.39, 6.2, 6.28], "O39": [10.24, 5.56, 8.85], "O40": [7.21, 1.9, 4.26], "O41": [5.42, 5.12, 2.27], "O42": [2.62, 6.77, 0.73], "O43": [5.22, 10.34, 6.67], "O44": [9.47, 3.7, 5.05], "O45": [3.12, 6.6, 7.2], "O46": [8.81, 3.63, 7.47], "O47": [6.91, 8.36, 6.22], "O48": [1.99, 10.75, 8.23], "O49": [2.98, 0.13, 0.08], "O50": [5.92, 7.44, 8.49], "O51": [1.88, 10.49, 4.3], "O52": [1.28, 4.69, 0.01], "O53": [6.09, 6.08, 5.01], "O54": [2.08, 4.69, 8.91], "O55": [3.59, 1.15, 6.25], "O56": [0.25, 9.55, 6.5], "O57": [8.29, 6.78, 1.36], "O58": [5.67, 6.51, 10.99], "O59": [0.54, 6.9, 2.2], "O60": [9.47, 4.91, 2.76], "O61": [1.68, 9.13, 0.89], "O62": [0.85, 8.37, 8.78], "O63": [3.99, 8.98, 11.11], "O64": [0.04, 0.26, 2.01], "O65": [6.2, 10.88, 2.12], "O66": [6.89, 9.19, 10.92], "O67": [9.0, 0.02, 10.45], "O68": [-0.01, 2.99, 3.23], "O69": [3.73, 9.89, 2.17], "O70": [4.34, 0.44, 9.05], "O71": [3.47, 6.31, 4.38], "O72": [5.65, 2.29, 1.85], "O73": [9.34, 0.54, 3.49], "O74": [4.63, 0.71, 3.82], "O75": [8.29, 2.04, 1.42], "O76": [6.45, 0.58, 10.73], "O77": [9.64, 4.75, 0.12], "O78": [10.66, 2.08, 0.48], "O79": [7.29, 4.99, 8.88], "O80": [7.94, 7.64, 3.97], "O81": [6.95, 4.37, 0.49], "O82": [-0.22, 7.35, 11.19], "O83": [8.76, 7.52, 8.55], "O84": [-0.18, 3.1, 9.56], "O85": [0.68, 0.74, 10.4], "O86": [4.88, 2.62, 10.56], "O87": [8.56, 9.61, 1.85], "O88": [3.31, 4.0, 6.83], "O89": [7.45, 10.6, 5.13], "O90": [3.81, 4.4, 0.23], "O91": [4.84, 3.52, 4.49], "O92": [6.32, 2.11, 8.43], "O93": [10.36, 9.16, 3.6], "O94": [4.47, 4.92, 8.95], "O95": [2.35, 4.79, 2.47], "O96": [0.8, 5.05, 4.48], "O97": [7.27, 10.08, 8.53], "O98": [6.11, 7.85, 1.74], "Si99": [10.36, 4.15, 3.81], "Si100": [7.41, 10.44, 10.08], "Si101": [6.18, 9.73, 5.6], "Si102": [4.96, 10.42, 3.03], "Si103": [5.49, 1.43, 9.61], "Si104": [7.39, 6.96, 5.29], "Si105": [1.37, 9.35, 7.61], "Si106": [8.31, 0.87, 4.78], "Si107": [9.75, 2.86, 6.38], "Si108": [3.23, 5.19, 7.86], "Si109": [9.76, 10.24, 2.66], "Si110": [2.5, 5.15, 0.87], "Si111": [3.16, 9.81, 0.66], "Si112": [1.21, 7.61, 0.85], "Na113": [2.83, 7.78, 9.94]}}, "gap_in_hse06_ev": 5.76, "gap_in_r2scan_ev": 4.61, "levels": [{"charges": "+1/0", "above_valence_edge_in_hse06_ev": 4.86, "below_conduction_edge_in_hse06_ev": 0.9, "above_valence_edge_in_r2scan_ev": 3.95, "notes_on_hse06": ["Here a carrier lies mainly on the film's atoms beyond the defect's first neighbours at charge 0, in a trap that the film has anyway or that the defect made."]}], "states_in_hse06": [{"charge": "+1", "unpaired_electrons": 0, "lowest_of_the_charges_tried_at_fermi_levels": "below 4.86 eV", "formation_energy_in_r2scan_ev": -4.41, "correction_included_in_hse06_ev": 0.38, "bonds_of_the_added_Na": "O at 2.24, O at 2.36, O at 2.38, O at 2.40 Å", "unpaired_electrons_tried_in_either_method": [0], "starts": {"HSE06": 1, "r²SCAN": 7}, "largest_force_ev_per_angstrom": 0.017, "relaxed_positions_of_atoms_that_moved_over_0.15_angstrom": {"Al2": [3.72, 11.09, 7.33], "O31": [2.7, 8.91, 6.77], "O43": [5.08, 10.24, 6.7], "Na113": [3.84, 8.25, 8.79]}}, {"charge": "0", "unpaired_electrons": 1, "carriers": "some trapped elsewhere in the film", "lowest_of_the_charges_tried_at_fermi_levels": "above 4.86 eV", "formation_energy_in_r2scan_ev": -0.46, "bonds_of_the_added_Na": "O at 2.20, O at 2.28, O at 2.33, O at 2.35 Å", "atoms_with_most_spin": [{"atom": "Al7", "spin": 0.62, "from_the_added_atom_angstrom": 3.4, "bonds": "O at 1.80, O at 1.82, O at 1.86 Å"}], "unpaired_electrons_tried_in_either_method": [1], "starts": {"HSE06": 2, "r²SCAN": 22}, "largest_force_ev_per_angstrom": 0.012, "relaxed_positions_of_atoms_that_moved_over_0.15_angstrom": {"Al2": [3.82, 10.98, 7.24], "Al3": [9.82, 1.61, 2.14], "Al7": [3.34, 7.38, 5.52], "Al10": [0.91, 9.23, 4.9], "Al13": [1.02, 1.19, 0.95], "Al22": [2.17, 0.66, 9.84], "O29": [5.52, 9.42, 4.09], "O31": [2.82, 9.52, 7.36], "O34": [1.75, 7.69, 4.68], "O48": [1.29, 11.18, 8.31], "O49": [3.13, 0.06, -0.07], "O51": [1.98, 10.47, 4.43], "O52": [1.37, 4.66, -0.16], "O54": [2.06, 4.66, 8.72], "O62": [0.78, 8.58, 8.93], "O63": [3.99, 8.83, 11.07], "O71": [3.47, 6.02, 4.27], "O78": [10.49, 2.19, 0.59], "O85": [0.59, 0.82, 10.66], "O88": [3.62, 4.1, 6.75], "O89": [7.57, 10.49, 5.24], "O94": [4.4, 5.06, 9.01], "O95": [2.21, 4.74, 2.39], "Si105": [1.22, 9.65, 7.77], "Na113": [3.72, 8.18, 8.85]}}], "notes_on_the_results": {"warnings": ["HSE06 often shares a hole between two O in silica, as at five of our six sites of Al there, where spin resonance finds it on one."]}}